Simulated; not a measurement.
{"formula": "RbPt3", "space_group": "Pmmn", "property": "plasma frequency and Fermi velocity", "method": {"name": "r²SCAN", "program": "The DFT code and BoltzTraP2 26.3.1", "known_error": "In our tests on 28 metals, its plasma frequencies missed the measured ones by 13% in the median and were mostly too high, most of all in the magnets Fe and FeSn, at 1.7 and 2.6 times the measured."}, "notes": ["BoltzTraP2 interpolated the bands from 16050 irreducible k-points. The sums over the Fermi surface are at 300 K, without spin–orbit coupling. The plasma frequency is Drude's, unscreened. All electrons are taken to have one mean free path λ, which isn't calculated. Correlations that make electrons heavier are left out."], "caution": "The crystal's structure or ground state is in some doubt; see the notes after the results.", "values": {"plasma_frequency_eV": 4.44, "rms_fermi_velocity_1e5_m_per_s": 6.17, "resistivity_times_mean_free_path_1e-16_ohm_m2": 17.0, "lowest_plasma_frequency_eV": 0.36, "highest_plasma_frequency_eV": 6.32, "resistivity_times_mean_free_path_along_best_axis_1e-16_ohm_m2": 8.94, "resistivity_times_mean_free_path_along_worst_axis_1e-16_ohm_m2": null}, "structure": {"origin_choice": 2, "cell": {"a": 4.492, "b": 7.753, "c": 6.202}, "sites": [["Rb", "2a", 0.25, 0.25, 0.0583], ["Pt", "2b", 0.25, 0.75, 0.4688], ["Pt", "4e", 0.25, 0.0793, 0.5514]], "relaxed_in": "r²SCAN", "starting_structure": "a calculated one from the Alexandria database"}, "ground_state": {"method": "r²SCAN", "program": "dft", "energy_above_hull_meV_per_atom": 37, "magnetic_order": "none"}, "notes_on_the_results": {"notes": ["The plasma frequency is 6.32 eV along a, 4.37 along b and 0.36 along c, with a root mean square of 4.44. On their own k-mesh, these sums have 0.54 states per eV and atom at the Fermi level.", "The resistivity times λ is 8.94 × 10⁻¹⁶ Ω m² along a, 15.7 along b and 2000 along c, with a harmonic mean of 17.0. A product of over 999 isn't given as a value, since it is only rough, and the k-mesh's noise can make it far too low.", "The remaining notes are on the crystal's structure and ground state.", "Spin–orbit coupling takes the ground state's density of states at the Fermi level from 0.57 to 0.73 per eV per atom. So large a change may come from a sharp peak, and is then unreliable."]}, "run_times": {"this_property": ["r²SCAN single point with band energies (8 atoms, 200 k-points, bands at 75 k-points): 37 s on 4 vCPUs (Intel Xeon).", "r²SCAN single point with band energies, 30 runs (8 atoms, 200 k-points): from 7 s (bands at 320 k-points) to 54 s (bands at 1,302 k-points) on 16 vCPUs, summing to 14 min.", "BoltzTraP2, band interpolation and Boltzmann transport, 5 runs (8 atoms, 5 bands): from 5 s (432 irreducible k-points) to 63 s (2,871 irreducible k-points) on 4 vCPUs (AMD EPYC), summing to 92 s.", "BoltzTraP2, band interpolation and Boltzmann transport, 2 runs (8 atoms, 5 bands): 3.0 min (7,812 irreducible k-points) and 15 min (16,050 irreducible k-points) on 32 vCPUs (AMD EPYC).", "Together these used 14 vCPU-hours."]}}